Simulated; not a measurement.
{"material": "amorphous SiO₂/largely crystalline HfO₂ with an oxide layer of 75% Ge and 25% Pa", "family": "dipole layers between amorphous silica and largely crystalline hafnia", "design": {"dopant": "Pa", "codopant": "Ge", "share": 75}, "added_cations_1e14_per_cm2": {"Ge": 5.44, "Pa": 1.81}, "method": "Learned potentials made this structure. NEP89 quenched the two films, and PET-MAD relaxed them, and then, with every mass set to 25 u, melted the middle of the stack at 5000 K, held it at 3200 K for 4.5 ps, cooled it to 1400 K in 9 ps and then to 100 K, and relaxed it. r²SCAN at 500 eV (PAW, Γ point, dipole correction) then relaxed it for up to 12 steps, towards 0.12 eV/Å. Atoms tagged 0 stayed where the potentials put them, and those tagged 2 moved as one body. The undoped stacks' and crystalline oxides' values were calculated beforehand in the DFT code, with the same PAW files. A threshold shift is the vacuum step of a blank, which is the same stack with a layer of HfO₂, less this stack's.", "check_against_measurements": "This method missed its check: for six elements, differences between mean shifts were 0.32 V off, where 0.25 was allowed and predicting no change gives 0.44. That supports a large change's direction, and not its size. The other quantities are unchecked. No measured shift was compared for Ge. No measured shift was compared for Pa.", "limits": "There is no silicon channel, gate metal or fixed charge, and the layer was put at the interface by hand. The potentials have no explicit long-range electrostatics. PET-MAD's energies favour large dipoles more than r²SCAN's do, so it probably exaggerates differences between layers. The slab's free faces can set its gap. The melt's height is fixed by an assumed volume for each oxide, which the added thickness mostly repeats.", "note": "This is one small glass. Its step scatters from glass to glass by 0.6 to 1.2 V, depending on the layer, so only the mean of many is a prediction. A state's shares are as the DFT code divides it among the atoms, and another division would give other shares.", "zero_of_the_shifts": "The blank only adds HfO₂ to HfO₂, which should shift nothing, yet its vacuum step lies 0.26 ± 0.05 V from that of the stack with no layer, for an unknown cause. So the zero of these shifts is unsure by about that much, and those from the blank were mostly more negative than the measured ones. This layer's mean shift is negative from the blank and positive from the stack with no layer, so the calculation doesn't show which way it moves a threshold.", "threshold_shift_of_all_cells_V": {"mean": -0.126, "standard_error": 0.066, "cells": 125, "mean_from_the_stack_with_no_layer": 0.135}, "r2SCAN": {"vacuum_step_hafnia_less_silica_eV": -1.192, "slab_gap_eV": 2.875, "highest_filled_state_shares": {"Si": 0.0, "O": 0.95, "Hf": 0.05, "Ge": 0.0, "Pa": 0.0}, "lowest_empty_state_shares": {"Si": 0.0, "O": 0.1, "Hf": 0.01, "Ge": 0.0, "Pa": 0.89}, "threshold_shift_V": -0.204, "largest_force_left_eV_per_angstrom": 0.248, "dopants": {"Ge": {"effective_coordination_number": 3.98, "oxygen_bond_angstrom": 1.75, "share_of_its_oxygens_on_Si": 0.16, "share_of_its_oxygens_on_Hf": 0.47}, "Pa": {"effective_coordination_number": 4.84, "oxygen_bond_angstrom": 2.129, "share_of_its_oxygens_on_Si": 0.0, "share_of_its_oxygens_on_Hf": 0.7}}, "Si_O_Si_bridges": 46, "oxygens_on_one_Si": 4, "O_O_bonds": 0}, "structure_from_the_learned_potentials": {"cell_angstrom": [10.5, 10.5, 29.0], "elements": "Si O O Si O O O O O O O O O O Si O O O O Si O Si O Si O O O Si O O Si O Si Si O O O O O Si O O Si Si Si Si Si O O O O O O Si Si O O O Si Si Si Si O O O O O O Si Si O O O O Hf O O Hf Hf O O Hf O O O O O Hf Hf O O Hf Hf O O Hf O O O O O Hf O O O Hf Hf Hf O O Hf O O O Hf O O O O O O O O Hf O Hf Hf Hf Hf O O O O O O O O Hf Hf Hf Hf O O O Ge O O Ge Ge O Pa O O O Pa O Ge O O O O Ge O O O O O O Ge", "tags": "1001111100110100100000001010110110011001000101000001100100111100111110012212212222211111122211212111212122211212122211221122112121112212122211111111111111111111111111111", "positions_angstrom": [[5.498, 5.194, 9.684], [6.033, 1.217, 6.122], [3.886, 8.082, 8.437], [3.326, 4.582, 11.58], [1.131, 1.444, 11.749], [10.368, 6.944, 11.217], [10.164, 0.598, 9.534], [6.781, 4.324, 10.134], [4.447, 2.524, 7.848], [1.002, 2.716, 5.085], [3.209, 3.059, 12.19], [7.079, 1.719, 10.349], [8.086, 0.843, 7.807], [1.641, 7.958, 9.654], [3.244, 1.565, 8.378], [6.092, 9.52, 7.654], [1.853, 5.14, 11.311], [9.304, 9.105, 7.856], [6.905, 5.936, 5.85], [1.547, 9.244, 5.688], [5.449, 5.414, 8.1], [9.769, 4.477, 8.317], [0.288, 3.91, 7.217], [2.596, 6.413, 5.811], [6.373, 10.46, 12.191], [10.462, 9.365, 5.409], [7.956, 9.802, 10.013], [6.982, 0.121, 6.824], [4.103, 5.695, 12.493], [4.14, 4.456, 10.181], [2.14, 1.703, 5.699], [8.986, 3.155, 11.236], [5.193, 6.849, 12.045], [4.805, 9.402, 8.625], [7.857, 9.764, 5.755], [8.732, 3.264, 8.735], [1.962, 7.876, 12.46], [8.753, 5.523, 7.627], [1.642, 5.239, 5.213], [2.747, 1.67, 11.485], [5.622, 3.816, 5.949], [9.032, 7.354, 5.792], [8.516, 5.862, 6.063], [7.56, 0.388, 11.172], [4.952, 2.414, 6.297], [10.427, 0.513, 11.143], [9.152, 8.893, 6.221], [4.192, 6.049, 5.792], [2.104, 0.169, 5.147], [2.278, 7.878, 5.106], [9.487, 4.816, 5.202], [2.846, 1.858, 9.89], [0.509, 9.537, 11.471], [5.515, 5.344, 6.464], [2.284, 7.912, 8.189], [5.168, 9.645, 10.15], [2.138, 6.531, 7.366], [2.01, 1.713, 7.336], [8.903, 10.345, 8.801], [1.047, 8.029, 11.14], [0.264, 5.375, 11.228], [7.854, 3.123, 10.079], [3.814, 0.082, 8.215], [1.738, 9.137, 7.292], [10.429, 4.931, 9.702], [8.999, 0.652, 11.913], [5.538, 6.624, 10.471], [3.657, 0.385, 11.986], [4.925, 9.854, 11.72], [0.465, 4.179, 5.627], [3.65, 2.209, 5.35], [4.682, 8.376, 12.329], [7.353, 10.113, 23.849], [2.105, 3.102, 23.866], [7.994, 6.812, 19.879], [2.105, 10.106, 23.854], [4.548, 6.599, 23.915], [1.071, 8.442, 19.475], [5.977, 3.102, 22.375], [9.792, 3.106, 23.912], [7.352, 3.109, 23.842], [0.732, 10.107, 22.382], [9.794, 6.609, 23.906], [5.891, 4.884, 15.324], [8.387, 3.788, 16.021], [8.807, 2.657, 19.119], [0.983, 4.254, 17.782], [5.324, 1.252, 16.922], [9.312, 3.919, 17.71], [2.105, 6.609, 23.865], [4.548, 3.097, 23.91], [0.734, 3.108, 22.391], [1.914, 4.642, 19.763], [2.728, 5.32, 15.778], [10.117, 4.857, 22.097], [2.961, 1.064, 19.967], [2.141, 8.354, 21.903], [0.929, 10.342, 20.302], [3.327, 9.522, 19.745], [8.536, 5.425, 18.676], [7.389, 8.356, 21.898], [1.013, 8.961, 13.843], [10.116, 8.358, 22.091], [3.807, 2.974, 17.072], [2.144, 4.859, 21.91], [8.647, 8.357, 23.48], [3.397, 1.349, 23.488], [7.054, 1.503, 19.532], [0.173, 9.884, 17.912], [7.391, 4.864, 21.894], [10.432, 1.29, 19.079], [4.548, 10.099, 23.913], [6.016, 6.755, 20.262], [9.794, 10.107, 23.906], [8.644, 1.357, 23.477], [7.388, 1.358, 21.891], [0.883, 0.246, 15.15], [1.101, 6.513, 20.172], [10.116, 1.36, 22.093], [4.861, 1.35, 22.091], [0.434, 7.633, 15.246], [6.081, 1.967, 15.216], [4.866, 4.853, 22.1], [3.397, 8.349, 23.488], [3.308, 3.106, 20.139], [4.795, 3.614, 18.89], [8.644, 4.857, 23.48], [8.592, 9.407, 17.982], [5.978, 10.103, 22.38], [4.748, 1.386, 19.014], [6.147, 10.147, 20.3], [1.6, 2.903, 15.337], [2.141, 1.362, 21.903], [4.864, 8.351, 22.097], [9.732, 2.231, 13.986], [7.354, 6.608, 23.859], [0.76, 2.932, 20.189], [0.735, 6.608, 22.388], [5.983, 6.603, 22.385], [3.4, 4.85, 23.493], [1.991, 10.074, 16.837], [3.464, 5.156, 18.663], [7.472, 3.744, 13.445], [4.718, 7.291, 17.78], [9.106, 3.488, 12.938], [8.203, 6.505, 15.082], [8.559, 9.097, 16.068], [6.524, 6.373, 14.621], [0.204, 1.866, 15.37], [4.013, 10.202, 16.953], [3.469, 7.23, 16.099], [9.54, 8.787, 13.494], [8.754, 0.258, 19.512], [10.177, 4.837, 12.66], [5.202, 8.687, 19.158], [6.402, 2.785, 17.843], [2.343, 3.85, 16.61], [1.953, 1.167, 18.244], [5.327, 7.532, 15.132], [6.543, 6.559, 12.885], [10.061, 1.927, 17.013], [6.929, 3.466, 15.11], [7.23, 8.002, 18.465], [9.574, 8.054, 19.326], [6.799, 0.126, 17.786], [2.659, 8.954, 15.113], [2.064, 8.195, 17.701], [6.155, 3.176, 20.325], [9.196, 7.935, 14.966]]}, "structure_after_r2SCAN": {"cell_angstrom": [10.5, 10.5, 29.0], "elements": "Si O O Si O O O O O O O O O O Si O O O O Si O Si O Si O O O Si O O Si O Si Si O O O O O Si O O Si Si Si Si Si O O O O O O Si Si O O O Si Si Si Si O O O O O O Si Si O O O O Hf O O Hf Hf O O Hf O O O O O Hf Hf O O Hf Hf O O Hf O O O O O Hf O O O Hf Hf Hf O O Hf O O O Hf O O O O O O O O Hf O Hf Hf Hf Hf O O O O O O O O Hf Hf Hf Hf O O O Ge O O Ge Ge O Pa O O O Pa O Ge O O O O Ge O O O O O O Ge", "tags": "1001111100110100100000001010110110011001000101000001100100111100111110012212212222211111122211212111212122211212122211221122112121112212122211111111111111111111111111111", "positions_angstrom": [[5.61, 5.202, 9.684], [6.033, 1.217, 6.122], [3.886, 8.082, 8.437], [3.448, 4.535, 11.538], [1.171, 1.269, 11.775], [10.524, 6.871, 11.392], [10.106, 0.766, 9.504], [6.962, 4.451, 10.134], [4.447, 2.524, 7.848], [1.002, 2.716, 5.085], [3.167, 3.046, 12.183], [7.094, 1.815, 10.427], [8.086, 0.843, 7.807], [1.687, 7.89, 9.681], [3.244, 1.565, 8.378], [6.092, 9.52, 7.654], [2.082, 5.2, 11.045], [9.304, 9.105, 7.856], [6.905, 5.936, 5.85], [1.547, 9.244, 5.688], [5.449, 5.414, 8.1], [9.769, 4.477, 8.317], [0.288, 3.91, 7.217], [2.596, 6.413, 5.811], [6.401, 10.457, 12.195], [10.462, 9.365, 5.409], [7.961, 9.875, 10.017], [6.982, 0.121, 6.824], [4.174, 5.655, 12.49], [4.375, 4.312, 10.234], [2.14, 1.703, 5.699], [9.071, 3.2, 11.299], [5.219, 6.849, 12.055], [4.805, 9.402, 8.625], [7.857, 9.764, 5.755], [8.787, 3.25, 8.773], [1.959, 8.268, 12.485], [8.753, 5.523, 7.627], [1.642, 5.239, 5.213], [2.752, 1.634, 11.48], [5.622, 3.816, 5.949], [9.032, 7.354, 5.792], [8.516, 5.862, 6.063], [7.578, 0.448, 11.188], [4.952, 2.414, 6.297], [10.391, 0.495, 11.099], [9.152, 8.893, 6.221], [4.192, 6.049, 5.792], [2.104, 0.169, 5.147], [2.278, 7.878, 5.106], [9.487, 4.816, 5.202], [2.824, 1.852, 9.888], [0.188, 9.439, 11.075], [5.515, 5.344, 6.464], [2.284, 7.912, 8.189], [5.192, 9.652, 10.143], [2.138, 6.531, 7.366], [2.01, 1.713, 7.336], [8.925, 10.376, 8.796], [1.034, 8.1, 11.156], [0.486, 5.346, 11.165], [7.942, 3.174, 10.141], [3.814, 0.082, 8.215], [1.738, 9.137, 7.292], [10.457, 4.981, 9.677], [9.006, 0.722, 11.939], [5.57, 6.629, 10.481], [3.719, 0.403, 11.991], [4.959, 9.852, 11.71], [0.465, 4.179, 5.627], [3.65, 2.209, 5.35], [4.697, 8.376, 12.32], [7.83, 10.636, 24.071], [2.582, 3.625, 24.089], [8.44, 7.215, 20.077], [2.582, 10.629, 24.076], [5.026, 7.122, 24.138], [1.458, 8.921, 19.796], [6.455, 3.625, 22.597], [10.27, 3.629, 24.135], [7.83, 3.632, 24.065], [1.21, 10.63, 22.605], [10.271, 7.132, 24.128], [6.258, 5.121, 15.494], [8.861, 4.253, 16.119], [9.264, 3.145, 19.318], [1.384, 4.551, 17.971], [5.756, 1.69, 17.116], [9.715, 4.345, 17.843], [2.582, 7.132, 24.087], [5.026, 3.62, 24.132], [1.212, 3.631, 22.614], [2.357, 5.113, 19.949], [2.941, 5.542, 15.899], [10.595, 5.38, 22.319], [3.398, 1.601, 20.161], [2.618, 8.877, 22.125], [1.383, 10.861, 20.532], [3.859, 10.113, 19.991], [8.98, 5.877, 18.814], [7.867, 8.879, 22.12], [1.317, 9.065, 14.183], [10.593, 8.881, 22.313], [4.235, 3.39, 17.24], [2.621, 5.382, 22.132], [9.125, 8.88, 23.702], [3.874, 1.872, 23.71], [7.501, 2.005, 19.749], [0.623, 10.283, 18.176], [7.868, 5.387, 22.116], [10.878, 1.772, 19.275], [5.025, 10.622, 24.135], [6.459, 7.266, 20.473], [10.271, 10.63, 24.128], [9.121, 1.88, 23.699], [7.865, 1.88, 22.113], [1.267, 0.434, 15.38], [1.556, 6.968, 20.405], [10.594, 1.883, 22.315], [5.338, 1.873, 22.314], [0.474, 7.78, 15.484], [6.63, 2.277, 15.44], [5.344, 5.376, 22.322], [3.874, 8.872, 23.711], [3.784, 3.681, 20.288], [5.277, 4.114, 19.024], [9.122, 5.38, 23.702], [9.04, 9.866, 18.226], [6.456, 10.626, 22.602], [5.196, 1.918, 19.206], [6.628, 10.688, 20.548], [1.963, 3.021, 15.526], [2.618, 1.884, 22.125], [5.342, 8.874, 22.32], [10.004, 2.301, 14.149], [7.832, 7.131, 24.081], [1.243, 3.428, 20.41], [1.212, 7.13, 22.61], [6.461, 7.126, 22.608], [3.877, 5.373, 23.715], [2.43, 10.397, 17.071], [3.868, 5.698, 18.672], [7.875, 4.02, 13.578], [5.255, 7.987, 17.872], [9.41, 3.492, 12.978], [8.176, 7.114, 15.16], [8.902, 9.601, 16.303], [6.583, 6.64, 14.667], [0.511, 2.04, 15.534], [4.378, 10.743, 17.082], [3.736, 7.28, 16.676], [9.891, 9.259, 13.73], [9.199, 0.742, 19.713], [10.665, 4.629, 12.605], [5.71, 9.248, 19.401], [6.861, 3.257, 18.019], [2.669, 4.04, 16.746], [2.359, 1.639, 18.444], [5.216, 7.542, 15.223], [6.566, 6.651, 12.932], [10.377, 2.246, 17.179], [7.404, 3.809, 15.258], [7.697, 8.476, 18.729], [9.999, 8.489, 19.596], [7.172, 0.532, 18.067], [2.852, 8.965, 15.578], [2.54, 8.592, 18.13], [6.596, 3.696, 20.514], [9.332, 8.398, 15.145]]}, "run_times": ["melt and quench of 2 cells with the learned potential PET-MAD, 64 runs (169 atoms): 3,075 to 6,263 s each on 4 vCPUs (AMD EPYC, Intel Xeon).", "r²SCAN relaxation, 128 runs (169 atoms): 196 to 2,552 s each on 16 vCPUs (AMD EPYC, Intel Xeon).", "HSE06 single point, 4 runs (169 atoms): 433 to 587 s each on 16 vCPUs (AMD EPYC)."]}